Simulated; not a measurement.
{"film": "amorphous Ga–Zn oxide (Ga:Zn = 5:1)", "defect": "an oxygen vacancy", "method": "Plane-wave PAW DFT in VASP 6.6.1, with the potentials In_d, Ga_d_GW, Zn, O and H, at 450 eV, in a periodic amorphous cell of about 72 metal atoms, made self-consistent at the one k-point (¼, ¼, ¼). Each run begins with a rough one in PBEsol, which in a charged cell gives a BRMIX warning, as it starts from neutral atoms. Every run is a single point at a structure that r²SCAN relaxed in our DFT code, in a cell that a learned potential had quenched. A defect's structure is a minimum from a search about one site. It needn't be the lowest there, nor its charge the stable one. The cell has one defect for about 100 O, and a uniform background cancels any charge. Its O are matched to the perfect film's by the least movement, which also names any vacant site, and a distance from the defect is from the nearest of that site and its H. r²SCAN and LAK are meta-GGAs, and HSE06 is a screened hybrid. A hyperfine coupling, as ESR or ENDOR sees it, is between the cell's one unpaired electron and a nucleus, with the atoms at rest, scalar relativity and no spin–orbit coupling. It has an isotropic (Fermi contact) part and a dipolar one, and its principal values include both. The core's polarisation is included for O, and left out for the metals. The nuclear g-factors are 5.586 for ¹H, −0.758 for ¹⁷O, 1.231 for ¹¹⁵In, 1.344 for ⁶⁹Ga and 0.350 for ⁶⁷Zn, from PySCF's table. An atom's spin is that within its own sphere, so the atoms' spins add up to less than one, and H's small sphere holds only about 37% of a neutral H atom's. The spread is the share of the atoms over which the spin lies, by the participation ratio of their spins' sizes. The pattern's standard deviation is that in field of all the ESR lines together, resolved splittings included, from the couplings of all the cell's In, Ga and H, taken as those isotopes, over all directions, at a g of 2 and in a much greater field. It isn't one line's width, and where one nucleus gives most of it, ESR may see separate lines. In, Ga and Zn count as bonded to O within 2.65, 2.35 and 2.5 Å, and to H within 2.45, 2.2 and 2.25, and H to O within 1.3.", "film's_making": "The film is modelled by 8 cubic, periodic and stoichiometric cells of 174 atoms, with no surface and no hydrogen of their own. A learned potential cooled each from a melt, at 10 K/ps from 1,900 to 700 K, at no pressure. r²SCAN relaxed the cells to zero pressure, though a cube keeps a shear stress of about 1 GPa, and aged them: it put a vacancy (neutral, and +2) or a proton at each O, or a hydride beside each metal atom, relaxed, undid that and relaxed again, and kept any form that was over 0.04 eV lower with no O–O or metal–metal bond. A wider search can still find lower ones. A sputtered or ALD film isn't made so, and its structure may differ.", "known_errors": "Such a form is almost never the stable one, and many sites have none. Of about 2,100, 99% lay over the mean of the two neighbouring charges in HSE06, and a neutral H atom by 1.7 to 3.2 eV. In eight small radicals in r²SCAN, each element's largest principal values were on average within 3% of those of PySCF with all electrons. In another, whose spin lies in a p orbital of O, r²SCAN's isotropic part there was 50% too large, and HSE06's 4%. At a Zn with spin in its d shell, the core's term that is left out can exceed the isotropic coupling. In six defects' cells in r²SCAN, four k-points moved the largest isotropic coupling by at most 3%, though in three the gap closed, so a larger cell, which wasn't tried, might not hold the electron so. LAK's and HSE06's values are at r²SCAN's structure, and would differ at their own. No second code has repeated a film.", "lab_check": "Against the largest principal values at ten nuclei, of interstitial Zn in ZnSe, H in CaF₂, muonium in MgO and the radicals ZnH, GaO and InO, HSE06's median miss was 5%, with eight within 30%, which passes our bars of 15% and three quarters. r²SCAN's was 5%, and LAK's 6%. But the only Ga and In among them, in GaO and InO, were 46 and 68% too small in HSE06, 30 and 44% in r²SCAN, and 10 and 12% in LAK. We found no measured coupling of a vacancy, or in a film.", "series": "Hyperfine couplings: oxygen vacancies in amorphous Ga–Zn oxide (Ga:Zn = 5:1)", "cell": {"name": "cell 5, site 133", "atoms_with_no_defect": "Ga60 Zn12 O102", "side_Å": 12.83, "film's_density_g/cm³": 5.2}, "charge": "+1", "metals_about_the_vacant_site_in_the_perfect_film": "Ga2Zn", "atoms_within_4_Å_of_the_defect_or_described_below,_by_their_numbers_in_this_cell,_xyz_in_Å": "the vacant site: 0.00 0.00 0.00; Ga 56: -0.58 1.63 0.46; Ga 4: 0.90 -1.08 -1.55; O 159: 1.26 1.38 1.19; Zn 69: -0.84 -2.18 0.72; O 97: -0.66 -0.50 -2.35; O 116: 0.69 -2.47 -0.39; O 96: 2.52 -0.33 -0.90; Ga 43: 2.60 0.17 0.93; O 162: -1.47 1.27 2.11; O 111: -2.02 1.87 -0.94; Ga 11: -1.55 1.10 -2.57; O 123: 2.35 -1.30 1.96; O 155: -0.62 -2.08 2.55; O 121: -2.63 -2.18 0.07; O 91: 0.08 3.42 0.33; Ga 17: 1.92 3.03 0.61; Ga 36: 1.07 -1.85 3.16; Zn 68: 2.76 -2.77 0.65; Ga 41: -3.60 2.98 -0.66", "electrons": "one more than O²⁻, OH⁻, H⁻ and H₂ need", "spin's_spread": {"r²SCAN": 0.042, "LAK": 0.041, "HSE06": 0.034}, "atom_with_the_most_spin_in_its_sphere": {"r²SCAN": "Ga 56", "LAK": "Ga 56", "HSE06": "Ga 56"}, "nuclei,_which_are_any_H_and_the_atoms_with_the_most_spin_or_contact_density": [{"nucleus": "⁶⁹Ga of atom 56", "neighbours": "O at 1.91, 1.92, 2.00 and 2.02 Å; nearest metal Ga at 2.87 Å", "from_the_defect_Å": 1.79, "in_the_perfect_film": "O at 1.81, 1.88, 1.89 and 1.96 Å; nearest metal Ga at 3.03 Å", "moved_from_there_Å": 0.09, "spin_in_s,_p_and_d": {"r²SCAN": "0.123 0.067 0.005", "LAK": "0.125 0.066 0.004", "HSE06": "0.131 0.069 0.008"}, "isotropic_coupling_MHz": {"r²SCAN": 2477, "LAK": 2527, "HSE06": 2599}, "principal_values_MHz": {"r²SCAN": [2433, 2435, 2563], "LAK": [2478, 2483, 2622], "HSE06": [2552, 2554, 2690]}}, {"nucleus": "¹⁷O of atom 159", "neighbours_(and_how_many_O_each_metal_has)": "Ga at 1.82 Å (4 O), Ga at 1.87 Å (4 O), Ga at 2.00 Å (4 O)", "from_the_defect_Å": 2.22, "in_the_perfect_film": "Ga at 1.82 Å (4 O), Ga at 1.85 Å (4 O), Zn at 2.02 Å (4 O)", "moved_from_there_Å": 0.53, "spin_in_s,_p_and_d": {"r²SCAN": "0.011 0.055 0.000", "LAK": "0.011 0.060 0.000", "HSE06": "0.012 0.055 0.000"}, "isotropic_coupling_MHz": {"r²SCAN": -103, "LAK": -105, "HSE06": -107}, "principal_values_MHz": {"r²SCAN": [-92, -92, -126], "LAK": [-93, -93, -127], "HSE06": [-96, -96, -130]}}, {"nucleus": "¹⁷O of atom 111", "neighbours_(and_how_many_O_each_metal_has)": "Ga at 1.86 Å (4 O), Ga at 1.95 Å (4 O), Ga at 2.02 Å (4 O)", "from_the_defect_Å": 2.91, "in_the_perfect_film": "Ga at 1.88 Å (4 O), Ga at 1.95 Å (4 O), Ga at 1.96 Å (4 O)", "moved_from_there_Å": 0.02, "spin_in_s,_p_and_d": {"r²SCAN": "0.015 0.038 0.000", "LAK": "0.015 0.044 0.000", "HSE06": "0.016 0.038 0.000"}, "isotropic_coupling_MHz": {"r²SCAN": -144, "LAK": -142, "HSE06": -152}, "principal_values_MHz": {"r²SCAN": [-136, -137, -160], "LAK": [-134, -135, -158], "HSE06": [-143, -144, -168]}}, {"nucleus": "⁶⁹Ga of atom 41", "neighbours": "O at 1.86, 1.86, 1.87 and 1.95 Å; nearest metal Ga at 3.05 Å", "from_the_defect_Å": 4.72, "in_the_perfect_film": "O at 1.85, 1.85, 1.87 and 1.95 Å; nearest metal Ga at 3.04 Å", "moved_from_there_Å": 0.03, "spin_in_s,_p_and_d": {"r²SCAN": "0.011 0.005 0.002", "LAK": "0.010 0.005 0.002", "HSE06": "0.010 0.006 0.001"}, "isotropic_coupling_MHz": {"r²SCAN": 214, "LAK": 192, "HSE06": 187}, "principal_values_MHz": {"r²SCAN": [210, 211, 222], "LAK": [187, 188, 200], "HSE06": [182, 183, 195]}}, {"nucleus": "⁶⁹Ga of atom 4", "neighbours": "O at 1.81, 1.85, 1.91 and 1.98 Å; nearest metal Zn at 2.95 Å", "from_the_defect_Å": 2.09, "in_the_perfect_film": "O at 1.88, 1.91, 1.92, 1.99 and 2.04 Å; nearest metal Zn at 2.75 Å", "moved_from_there_Å": 0.18, "spin_in_s,_p_and_d": {"r²SCAN": "0.009 0.005 0.003", "LAK": "0.007 0.003 0.003", "HSE06": "0.008 0.006 0.004"}, "isotropic_coupling_MHz": {"r²SCAN": 173, "LAK": 141, "HSE06": 149}, "principal_values_MHz": {"r²SCAN": [167, 168, 184], "LAK": [135, 136, 153], "HSE06": [143, 143, 161]}}, {"nucleus": "⁶⁹Ga of atom 11", "neighbours": "O at 1.84, 1.84, 1.86 and 1.92 Å; nearest metal Ga at 3.03 Å", "from_the_defect_Å": 3.19, "in_the_perfect_film": "O at 1.81, 1.85, 1.88 and 1.92 Å; nearest metal Ga at 3.06 Å", "moved_from_there_Å": 0.09, "spin_in_s,_p_and_d": {"r²SCAN": "0.005 -0.001 0.000", "LAK": "0.004 -0.002 -0.001", "HSE06": "0.004 -0.001 0.000"}, "isotropic_coupling_MHz": {"r²SCAN": 94.8, "LAK": 78.2, "HSE06": 82.5}, "principal_values_MHz": {"r²SCAN": [94.0, 94.8, 95.5], "LAK": [77.5, 78.3, 78.8], "HSE06": [81.6, 82.4, 83.4]}}], "ESR_pattern's_standard_deviation_mT": {"whole": {"r²SCAN": 99.8, "LAK": 101.6, "HSE06": 104.4}, "without_the_nucleus_that_adds_most": {"r²SCAN": 13.1, "LAK": 11.2, "HSE06": 11.2}}, "run_times": ["r²SCAN single point with spin, and hyperfine couplings, in VASP (173 atoms): 1,469 s on 16 vCPUs (Intel Xeon).", "LAK single point with spin, and hyperfine couplings, in VASP (173 atoms): 1,613 s on 16 vCPUs (Intel Xeon).", "HSE06 single point with spin, and hyperfine couplings, in VASP (173 atoms): 3,955 s on 32 vCPUs (Intel Xeon)."]}